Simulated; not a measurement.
{"formula": "Ti3Rh2", "space_group": "P4/mmm", "property": "optical response and colour of a metal", "method": {"name": "r²SCAN", "program": "dft", "known_error": "In our tests on 21 metals, its reflectance near 633 nm missed the measured one by 4 percentage points in the median, but by 19 to 28 in copper, TiN and AuAl₂, and in an earlier test by 38 in VN."}, "notes": ["The spectrum is that of independent particles, without local fields or spin–orbit coupling. The free electrons' damping isn't calculated, but taken as 0.1 eV. The transitions between bands are smeared by 0.1 eV, and their lifetimes, which would smooth peaks and dips, are left out.", "A reflectance is a flat surface's at normal incidence, and the colour is that of its mirror reflection in daylight. They and ε are means over polarisations. The film is free-standing and has that mean ε, and the sunlight is AM1.5G. The sphere is far smaller than the wavelength, and a value for a range is a mean over photon energy. The dip is the lowest clear local minimum from 390 to 750 nm, and its place is only rough.", "The lowest plasmon is taken as the first energy at which ε₁ rises through zero with an ε₂ under 2, or under 5 if that zero is sharp. The strongest peak of energy loss can lie far higher. Over 8 eV ε₁ often grazes zero, so the plasmon can be many eV wide, and another zero could have counted. Its energy hasn't been tested against measurement."], "values": {"unscreened_plasma_energy_of_free_electrons_eV": 4.1, "least_unscreened_plasma_energy_over_polarisations_eV": 2.45, "polarisation_of_plasmon_and_onset": "across c", "lowest_plasmon_eV": 10.58, "interband_onset_eV": null, "reflectance_percent": {"450 nm": 46, "550 nm": 44, "633 nm": 49, "650 nm": 50}, "permittivity_at_633_nm": {"ε1": 0.41, "ε2": 15}, "dip_in_reflectance": {"wavelength_nm": 560, "reflectance_percent": 43}, "interband_ε2": {"0.5 eV": 94, "0.75 eV": 58, "1 eV": 38, "1.25 eV": 25, "1.5 eV": 21, "2 eV": 15, "3 eV": 20, "5 eV": 12}, "colour_CIELAB": {"L*": 73, "a*": 3, "b*": -1, "C*": 3}, "sunlight_absorbed_by_an_opaque_piece_percent": 41, "daylight_through_a_10_nm_film_percent": 29, "width_of_hyperbolic_range_eV": 0.0, "absorption_of_a_small_sphere_in_water_um2_per_um3": {"400 to 700 nm": 12, "700 to 1350 nm": 5.7}, "mean_interband_ε2_from_800_to_2500_nm": 43}, "structure": {"cell": {"a": 3.115, "c": 15.596}, "sites": [["Ti", "1a", 0, 0, 0], ["Ti", "1d", 0.5, 0.5, 0.5], ["Ti", "2g", 0, 0, 0.1946], ["Ti", "2g", 0, 0, 0.3901], ["Rh", "2h", 0.5, 0.5, 0.0968], ["Rh", "2h", 0.5, 0.5, 0.2888]], "relaxed_in": "r²SCAN", "starting_structure": "a calculated one from the Alexandria database"}, "ground_state": {"method": "r²SCAN", "program": "dft", "energy_above_hull_meV_per_atom": 70, "magnetic_order": "none"}, "notes_on_the_results": {"notes": ["The free electrons' plasma energy is 4.10 eV (4.7 across c and 2.4 along c). The plasmon is given for light polarised across c, where the crystal conducts best. That polarisation's ε₁ first rises through zero at 1.94 eV, but with an ε₂ of 13 that is too damped to count as a plasmon. The lowest zero that is sharp, or has little loss, is the plasmon at 10.58 eV.", "Up to 8 eV, the mean ε₂ of the transitions between bands has a local peak of 25 at 3.6 eV. For light polarised across c, the ε₂ of the transitions between bands is already over 1 at 0.3 eV, the lowest energy that is looked at, so no onset is given. A clear window, in which it stays under 1 just above the plasmon, is looked for only where the plasmon lies under 5 eV.", "At 633 nm, depending on the polarisation, it reflects 46% across c and 53% along c, a contrast of 7 points.", "The absorption of a small sphere of it in water has no strong, clear peak between 0.5 and 5 eV, but rises to 41 μm² per μm³ by 5 eV. The sphere's plasmon needs ε₁ near −3.5 and a small ε₂.", "From 1.71 eV to 1.93 eV, ε₁ is negative for one polarisation and positive for another. But to count as hyperbolic it has to be larger in size than ε₂ in both, and no such range is 0.05 eV wide. Within that stretch it comes nearest at 1.91 eV, where ε is −0.46 + 14i across c and 0.45 + 21i along c."]}, "run_times": {"this_property": ["r²SCAN single point with independent-particle optics (10 atoms, 392 k-points, 172 bands, k·p interpolation between the k-points): 2.2 min on 4 vCPUs (AMD EPYC)."]}}